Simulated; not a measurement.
{"formula": "Sr2YTcO6", "space_group": "P2_1/c", "property": "electric field gradients and quadrupole couplings", "method": {"name": "r²SCAN", "program": "dft", "known_error": "In our tests on 74 crystals, none a known magnet or with a U, 83 quadrupole couplings lay typically 10% from the measured ones, but small ones can be far off, and in four salts with nearly degenerate d orbitals Fe's Mössbauer splittings were mostly 1.6 to 3 times too large."}, "notes": ["The gradients are for atoms at rest. Vzz is the tensor's principal value of largest size. A coupling is the size of eQVzz/h, for the isotope's tabulated quadrupole moment Q (Stone, IAEA, INDC(NDS)-0833, 2021). A site's number counts its element's sites in the structure's order.", "The gradients are those of the magnetic state, whose order, uneven filling of the orbitals or slight distortion can give a site a gradient or an asymmetry that the structure's symmetry forbids. Where it makes a site's atoms differ, the largest is given. An NQR line leaves out the hyperfine field of that order, which would split it.", "The remaining notes are on the crystal's structure and ground state.", "r²SCAN can choose the wrong magnetic order, or give one to a crystal that really has none."], "caution": "The crystal's structure or ground state is in some doubt; see the notes after the results.", "values": {"sites": {"Sr": {"Vzz_1e21_V_per_m2": -3.89, "asymmetry": 0.66, "isotope": "87Sr", "quadrupole_coupling_size_MHz": 28.7, "highest_NQR_line_MHz": 4.61}, "Y": {"Vzz_1e21_V_per_m2": -3.36, "asymmetry": 0.64}, "Tc": {"Vzz_1e21_V_per_m2": -10.2, "asymmetry": 0.12, "isotope": "99Tc", "quadrupole_coupling_size_MHz": 31.9, "highest_NQR_line_MHz": 5.3}, "O1": {"Vzz_1e21_V_per_m2": -2.71, "asymmetry": 0.67, "Vzz_axis": "at 87° to its shortest bond (to Tc)", "isotope": "17O", "quadrupole_coupling_size_MHz": 1.68, "highest_NQR_line_MHz": 0.468}, "O2": {"Vzz_1e21_V_per_m2": 3.71, "asymmetry": 0.5, "Vzz_axis": "towards a neighbouring Tc", "isotope": "17O", "quadrupole_coupling_size_MHz": 2.3, "highest_NQR_line_MHz": 0.659}, "O3": {"Vzz_1e21_V_per_m2": -3.44, "asymmetry": 0.65, "Vzz_axis": "at 89° to its shortest bond (to Tc)", "isotope": "17O", "quadrupole_coupling_size_MHz": 2.13, "highest_NQR_line_MHz": 0.597}}}, "structure": {"cell": {"a": 5.8, "b": 5.836, "c": 9.978, "beta": 125.41}, "sites": [["Sr", "4e", 0.26, 0.0331, 0.7498], ["Y", "2a", 0, 0, 0], ["Tc", "2d", 0.5, 0, 0.5], ["O", "4e", 0.1932, 0.0168, 0.2683], ["O", "4e", 0.2721, 0.7057, 0.0416], ["O", "4e", 0.3427, 0.2347, 0.041]], "relaxed_in": "r²SCAN", "starting_structure": "a calculated one from the Alexandria database"}, "ground_state": {"method": "r²SCAN", "program": "dft", "energy_above_hull_meV_per_atom": 0, "magnetic_order": "ferromagnetic", "kind_of_order_is_decided_in_this_method": false}, "notes_on_the_results": {"notes": ["By Löwdin's projections, O1's p orbital along the axis of Vzz holds 1.70 electrons, and the two across it 1.62 each on average; O2's p orbital along the axis of Vzz holds 1.59 electrons, and the two across it 1.70 each on average; O3's p orbital along the axis of Vzz holds 1.72 electrons, and the two across it 1.62 each on average. These counts move charge from anions to cations, so they compare only between sites with like neighbours, and to about 0.03 electron. In our tests an imbalance of under 0.2 electron followed the gradient poorly.", "The remaining notes are on the crystal's structure and ground state.", "The magnetic order is undecided, since the lowest states are too close to rank with confidence.", "Without a U, the gap in r²SCAN of a compound with moments on an open d shell can be several times too narrow."]}, "run_times": {"this_property": ["r²SCAN single point with electric field gradients, 2 runs (20 atoms, spin-polarised): 52 s (350 k-points) and 77 s (672 k-points) on 16 vCPUs (AMD EPYC).", "r²SCAN single point (20 atoms, 360 k-points, spin-polarised): 2.0 min on 16 vCPUs (Intel Xeon).", "Together these used 67 vCPU-minutes."]}}